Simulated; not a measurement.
{"material": "amorphous Si₀.₈Mg₀.₂O₁.₈ on SiGe", "family": "amorphous insulators on silicon, germanium and other cubic channels", "design": {"channel": "SiGe", "host": "Si", "guest": "Mg", "share": 0.2, "nitrogen": 0}, "what": "one periodic stack of amorphous Si₀.₈Mg₀.₂O₁.₈ and SiGe(001), with two interfaces", "formula": "Mg10Ge44O106Si84", "method": "A stack is periodic, with two abrupt interfaces on SiGe(001), and has no native oxide, interlayer, hydrogen or fixed charge. The insulator has just enough extra anions to take the electrons of the faces' cut bonds. The channel is an unstrained, ordered cell of eight atoms, and not a random alloy. The insulator was melted and quenched between the faces by the learned potential PET-MAD, with every mass set to 25 u, under restraints that keep the channel whole, its back bonds free of anions, the anions apart and the film unpolarised. Then r²SCAN relaxed it for up to about eight steps at one k-point, with the channel's inner planes held, and lined up the two sides by the potentials at their atoms. The insulator's edges are medians over 6 cells of the glass alone, which PET-MAD quenched and r²SCAN relaxed. They are from PBE0 with 1/ε∞ of exact exchange, in one snapshot of PET-MAD's zero-point and 300 K vibrations. The channel's edges are HSE06's at r²SCAN's lattice, with the valence edge raised as spin–orbit coupling raises r²SCAN's. The code is our DFT code, but for the channel's lattice and spin–orbit shift and the glass's ε∞, which are VASP's.", "check_against_measurements": {"summary": "This method failed its check, against internal photoemission from one group on 12 channels and photoemission from seven groups on silicon. Between channels, a change in the insulator's conduction edge over the channel's valence edge was 0.68 eV off (root mean square), where 0.5 was allowed and predicting no change gives 0.70. A change of insulator was 0.69 eV off for electrons, against 0.64, and 0.87 for holes, against 0.92. Without silica, both were about twice as far off as predicting no change. Against internal photoemission, the conduction edges of insulators other than silica lay 0.5 eV too low on silicon, on average, and 0.5 eV too high on germanium. Barriers for holes were 0.7 eV too high on average, and Al₂O₃'s and HfO₂'s on silicon 0.9 to 2.3 eV too high. Nine of the alloy channels weren't compared, SiGe among them. The channel's gap, which the barrier for electrons subtracts, is unchecked, as are the density, the permittivity and the bonds.", "properties": {}}, "caveats": ["The potential feels no long-range field, and it sets where the ions near the interface end up, and so the interface's dipole. Melting eight pairs again in r²SCAN moved their mean barriers by up to 0.7 eV, and the standard errors leave that out.", "A stack has a gap if r²SCAN gives it over 0.3 eV at its one k-point. The others are averaged in, and the mean is unsound if they are the majority.", "By our own rule, a cell is partly crystallised if its cations' strongest Bragg peak is over half a perfect crystal's. Glassy ones have 0.15 to 0.4 of it, and some lie between.", "The hybrid's gaps of these glasses can miss those of real films by about 2 eV either way. Silica's is 9.9 eV against a measured 8.9 (Afanas'ev and Stesmans, 2000)."], "this_stack": {"electron_barrier_ev": 1.265, "hole_barrier_ev": 6.562, "r2scan_gap_at_one_k_point_ev": 0.744}, "mean_of_all_stacks": {"electron_barrier_ev": 2.839, "hole_barrier_ev": 4.987, "percent_with_a_gap": 90.0}, "partly_crystallised": false, "strongest_bragg_peak_of_the_cations": 0.195, "mean_atom_of_the_channel_faces": {"bonds_to_insulator_anions": 2.125, "bonds_to_insulator_cations": 0.062, "bonds_along_the_face": 0.0, "share_with_under_four_bonds": 0.062}, "largest_force_left_ev_angstrom": 0.059, "quench_ps": 13.8, "structure_from_learned_potential": {"lattice_angstrom": [[11.106, 0.0, 0.0], [0.0, 11.106, 0.0], [0.0, 0.0, 33.133]], "sites_fractional": [["Si", 0.0828, 0.0115, 0.4357], ["Ge", 0.2298, 0.2376, 0.4138], ["Si", 0.0807, 0.5209, 0.4412], ["Ge", 0.2482, 0.7407, 0.4121], ["Si", 0.5333, 0.0194, 0.4142], ["Ge", 0.7382, 0.2224, 0.4028], ["Si", 0.5159, 0.5193, 0.4179], ["Ge", 0.7392, 0.7337, 0.413], ["Si", 0.1123, 0.3917, 0.3811], ["Ge", 0.3799, 0.1214, 0.3767], ["Si", 0.1228, 0.8856, 0.3784], ["Ge", 0.384, 0.6199, 0.3731], ["Si", 0.6206, 0.3813, 0.3751], ["Ge", 0.9034, 0.1009, 0.3791], ["Si", 0.6236, 0.8745, 0.3726], ["Ge", 0.8954, 0.6077, 0.3805], ["Si", 0.0012, 0.2539, 0.3374], ["Ge", 0.2484, 0.0015, 0.3348], ["Si", 0.9998, 0.7513, 0.3374], ["Ge", 0.2441, 0.4983, 0.3354], ["Si", 0.5004, 0.2506, 0.3351], ["Ge", 0.7507, 0.0043, 0.3343], ["Si", 0.5021, 0.7507, 0.3331], ["Ge", 0.7528, 0.5064, 0.3354], ["Si", 0.1223, 0.125, 0.2933], ["Ge", 0.3778, 0.375, 0.2933], ["Si", 0.1223, 0.625, 0.2933], ["Ge", 0.3778, 0.875, 0.2933], ["Si", 0.6223, 0.125, 0.2933], ["Ge", 0.8778, 0.375, 0.2933], ["Si", 0.6223, 0.625, 0.2933], ["Ge", 0.8778, 0.875, 0.2933], ["Si", 0.0027, 0.0, 0.2514], ["Ge", 0.2472, 0.25, 0.2514], ["Si", 0.0027, 0.5, 0.2514], ["Ge", 0.2472, 0.75, 0.2514], ["Si", 0.5027, 0.0, 0.2514], ["Ge", 0.7472, 0.25, 0.2514], ["Si", 0.5027, 0.5, 0.2514], ["Ge", 0.7472, 0.75, 0.2514], ["Si", 0.1223, 0.375, 0.2095], ["Ge", 0.3778, 0.125, 0.2095], ["Si", 0.1223, 0.875, 0.2095], ["Ge", 0.3778, 0.625, 0.2095], ["Si", 0.6223, 0.375, 0.2095], ["Ge", 0.8778, 0.125, 0.2095], ["Si", 0.6223, 0.875, 0.2095], ["Ge", 0.8778, 0.625, 0.2095], ["Si", 0.0027, 0.25, 0.1676], ["Ge", 0.2472, 0.0, 0.1676], ["Si", 0.0027, 0.75, 0.1676], ["Ge", 0.2472, 0.5, 0.1676], ["Si", 0.5027, 0.25, 0.1676], ["Ge", 0.7472, 0.0, 0.1676], ["Si", 0.5027, 0.75, 0.1676], ["Ge", 0.7472, 0.5, 0.1676], ["Si", 0.1223, 0.125, 0.1257], ["Ge", 0.3778, 0.375, 0.1257], ["Si", 0.1223, 0.625, 0.1257], ["Ge", 0.3778, 0.875, 0.1257], ["Si", 0.6223, 0.125, 0.1257], ["Ge", 0.8778, 0.375, 0.1257], ["Si", 0.6223, 0.625, 0.1257], ["Ge", 0.8778, 0.875, 0.1257], ["Si", 0.0063, 0.9991, 0.0846], ["Ge", 0.251, 0.247, 0.0825], ["Si", 0.0019, 0.5007, 0.0802], ["Ge", 0.254, 0.736, 0.0838], ["Si", 0.5036, 0.0073, 0.0846], ["Ge", 0.7544, 0.2477, 0.0805], ["Si", 0.5142, 0.4907, 0.083], ["Ge", 0.7482, 0.7488, 0.0841], ["Si", 0.1361, 0.375, 0.039], ["Ge", 0.3848, 0.1255, 0.0391], ["Si", 0.1125, 0.8554, 0.047], ["Ge", 0.3995, 0.6226, 0.041], ["Si", 0.6136, 0.3548, 0.0378], ["Ge", 0.9039, 0.1313, 0.0391], ["Si", 0.6349, 0.8926, 0.0456], ["Ge", 0.8609, 0.621, 0.0379], ["Si", 0.0246, 0.2565, 0.9924], ["Ge", 0.2567, 0.9647, 0.0103], ["Si", 0.9778, 0.764, 0.0001], ["Ge", 0.3015, 0.4656, 0.9996], ["Si", 0.44, 0.2204, 0.9752], ["Ge", 0.7896, 0.9857, 0.0007], ["Si", 0.491, 0.7936, 0.0084], ["Ge", 0.6997, 0.51, 0.9929], ["O", 0.2083, 0.0618, 0.642], ["O", 0.5291, 0.5612, 0.5504], ["O", 0.516, 0.7833, 0.5111], ["O", 0.1799, 0.6606, 0.6185], ["Mg", 0.3432, 0.309, 0.6162], ["Si", 0.3342, 0.5191, 0.7185], ["Si", 0.1497, 0.0039, 0.7755], ["O", 0.3124, 0.5766, 0.6745], ["Mg", 0.8766, 0.0221, 0.8045], ["O", 0.6294, 0.1243, 0.4258], ["O", 0.0027, 0.5677, 0.5491], ["O", 0.0572, 0.6993, 0.9647], ["O", 0.8402, 0.6413, 0.8405], ["O", 0.6991, 0.1611, 0.8832], ["O", 0.25, 0.2626, 0.7521], ["O", 0.3, 0.2705, 0.4621], ["O", 0.5592, 0.8824, 0.8361], ["O", 0.7999, 0.5883, 0.7069], ["O", 0.5766, 0.2272, 0.7768], ["O", 0.4762, 0.4146, 0.8111], ["O", 0.8871, 0.8668, 0.9827], ["O", 0.0934, 0.1552, 0.4272], ["Si", 0.1003, 0.7595, 0.6451], ["Si", 0.5427, 0.6707, 0.9346], ["O", 0.02, 0.0612, 0.7769], ["O", 0.4177, 0.6003, 0.7468], ["Si", 0.76, 0.3865, 0.6213], ["O", 0.5892, 0.9688, 0.9084], ["O", 0.407, 0.3937, 0.7104], ["Si", 0.8867, 0.7143, 0.7032], ["O", 0.9773, 0.7351, 0.498], ["O", 0.9081, 0.4061, 0.636], ["Si", 0.2068, 0.1106, 0.9376], ["O", 0.7894, 0.8052, 0.6835], ["O", 0.2471, 0.4964, 0.9505], ["O", 0.6092, 0.7237, 0.8946], ["O", 0.536, 0.7205, 0.6906], ["O", 0.7728, 0.4067, 0.5741], ["O", 0.0512, 0.8347, 0.6053], ["Si", 0.6015, 0.9065, 0.7896], ["O", 0.3034, 0.6506, 0.5457], ["Si", 0.1475, 0.1919, 0.6493], ["O", 0.9453, 0.7581, 0.7446], ["Si", 0.9338, 0.5554, 0.8162], ["O", 0.3333, 0.7734, 0.457], ["O", 0.2407, 0.4288, 0.8096], ["O", 0.7803, 0.6082, 0.5221], ["O", 0.4855, 0.9597, 0.4555], ["O", 0.4195, 0.7032, 0.6154], ["O", 0.3406, 0.2463, 0.8476], ["O", 0.5139, 0.0028, 0.7662], ["Si", 0.0246, 0.7751, 0.7862], ["O", 0.8393, 0.3443, 0.897], ["O", 0.384, 0.9596, 0.6748], ["Mg", 0.4112, 0.7979, 0.5619], ["O", 0.5602, 0.1824, 0.9495], ["O", 0.0008, 0.5151, 0.9157], ["O", 0.1427, 0.8542, 0.7793], ["Mg", 0.6506, 0.6881, 0.4912], ["O", 0.9442, 0.8461, 0.8207], ["O", 0.0983, 0.1959, 0.9548], ["O", 0.7665, 0.2496, 0.645], ["O", 0.6596, 0.1169, 0.7103], ["O", 0.6599, 0.4745, 0.6381], ["O", 0.3322, 0.1791, 0.9455], ["Si", 0.3183, 0.4064, 0.4777], ["Si", 0.4754, 0.7313, 0.735], ["O", 0.1066, 0.2364, 0.8448], ["O", 0.2145, 0.0124, 0.7303], ["Si", 0.7718, 0.2702, 0.8626], ["O", 0.6649, 0.4367, 0.7566], ["O", 0.1955, 0.1067, 0.538], ["O", 0.3542, 0.8137, 0.7322], ["Si", 0.319, 0.6091, 0.6278], ["Si", 0.5559, 0.1236, 0.7427], ["O", 0.973, 0.7488, 0.8942], ["O", 0.4032, 0.6587, 0.9218], ["O", 0.4339, 0.1566, 0.6271], ["Si", 0.9202, 0.6042, 0.5095], ["O", 0.206, 0.0834, 0.8896], ["Si", 0.3547, 0.3897, 0.8377], ["Si", 0.8938, 0.4301, 0.9322], ["Si", 0.2192, 0.9849, 0.5122], ["O", 0.0431, 0.3326, 0.7757], ["O", 0.1943, 0.4789, 0.47], ["O", 0.1833, 0.6455, 0.896], ["O", 0.3493, 0.9249, 0.5193], ["O", 0.9604, 0.52, 0.4709], ["O", 0.709, 0.7215, 0.6165], ["O", 0.5722, 0.7763, 0.7672], ["Mg", 0.6619, 0.6247, 0.667], ["O", 0.421, 0.362, 0.9848], ["O", 0.4346, 0.4665, 0.455], ["O", 0.971, 0.4343, 0.8393], ["Si", 0.4256, 0.8558, 0.4822], ["Si", 0.7422, 0.8491, 0.6383], ["O", 0.877, 0.2158, 0.83], ["O", 0.8783, 0.5125, 0.7738], ["O", 0.165, 0.2509, 0.6034], ["Si", 0.3898, 0.5335, 0.552], ["Si", 0.9829, 0.8758, 0.5063], ["O", 0.1841, 0.8319, 0.6761], ["O", 0.7568, 0.7934, 0.4604], ["Si", 0.9565, 0.9411, 0.5899], ["O", 0.0151, 0.2739, 0.5436], ["O", 0.1184, 0.6572, 0.4289], ["Si", 0.2975, 0.5657, 0.9112], ["O", 0.735, 0.9528, 0.7868], ["Si", 0.8936, 0.2968, 0.6699], ["O", 0.7609, 0.0585, 0.9536], ["Si", 0.7961, 0.4678, 0.7381], ["Si", 0.0539, 0.651, 0.9185], ["Si", 0.3537, 0.0338, 0.6319], ["O", 0.6145, 0.6155, 0.4357], ["O", 0.8474, 0.9363, 0.6209], ["O", 0.0136, 0.212, 0.6682], ["O", 0.2367, 0.0593, 0.8106], ["O", 0.8553, 0.3548, 0.7126], ["Si", 0.8788, 0.7732, 0.8588], ["O", 0.2522, 0.2714, 0.6723], ["Si", 0.0937, 0.1766, 0.5645], ["Mg", 0.4856, 0.8331, 0.6476], ["O", 0.627, 0.9369, 0.6405], ["Mg", 0.9507, 0.4113, 0.569], ["O", 0.196, 0.985, 0.9608], ["O", 0.3477, 0.415, 0.5262], ["O", 0.1996, 0.4867, 0.7354], ["O", 0.9917, 0.6936, 0.6691], ["Mg", 0.6874, 0.5753, 0.5737], ["O", 0.6915, 0.354, 0.833], ["O", 0.7748, 0.8658, 0.8711], ["O", 0.3722, 0.8647, 0.9947], ["Si", 0.6284, 0.8604, 0.8782], ["O", 0.5679, 0.776, 0.9673], ["O", 0.4344, 0.161, 0.7156], ["O", 0.2058, 0.9973, 0.4643], ["O", 0.0482, 0.641, 0.804], ["Mg", 0.1332, 0.6904, 0.5551], ["O", 0.7935, 0.5184, 0.9493], ["O", 0.5767, 0.5501, 0.9592], ["Si", 0.6502, 0.0928, 0.9246], ["Si", 0.6012, 0.359, 0.7943], ["O", 0.9784, 0.9663, 0.4685], ["O", 0.9314, 0.3455, 0.9698], ["Si", 0.2266, 0.1536, 0.8478], ["O", 0.3817, 0.9329, 0.5997], ["O", 0.9025, 0.9126, 0.5452], ["Si", 0.3389, 0.2652, 0.7142], ["Si", 0.2792, 0.9062, 0.7055], ["O", 0.3453, 0.4842, 0.6004], ["O", 0.1223, 0.8802, 0.5267], ["Si", 0.1792, 0.3805, 0.7691], ["Mg", 0.6213, 0.1102, 0.6554], ["O", 0.3478, 0.472, 0.8773], ["Si", 0.9993, 0.3004, 0.8218], ["O", 0.0176, 0.0731, 0.5892]]}, "structure_after_r2scan": {"lattice_angstrom": [[11.106, 0.0, 0.0], [0.0, 11.106, 0.0], [0.0, 0.0, 33.133]], "sites_fractional": [["Si", 0.0925, 0.9993, 0.4362], ["Ge", 0.2356, 0.2273, 0.4141], ["Si", 0.0855, 0.5096, 0.4403], ["Ge", 0.2538, 0.731, 0.4131], ["Si", 0.5356, 0.0107, 0.4158], ["Ge", 0.7382, 0.2067, 0.401], ["Si", 0.5196, 0.5128, 0.4191], ["Ge", 0.7532, 0.7285, 0.413], ["Si", 0.1196, 0.3826, 0.3823], ["Ge", 0.3841, 0.1133, 0.3769], ["Si", 0.1298, 0.876, 0.3795], ["Ge", 0.3891, 0.6133, 0.3734], ["Si", 0.6233, 0.3739, 0.3766], ["Ge", 0.9068, 0.0932, 0.3786], ["Si", 0.6284, 0.8668, 0.3749], ["Ge", 0.8995, 0.5976, 0.3795], ["Si", 0.9999, 0.2516, 0.3375], ["Ge", 0.2475, 0.9979, 0.3348], ["Si", 0.9984, 0.7486, 0.3376], ["Ge", 0.2439, 0.496, 0.3354], ["Si", 0.4999, 0.2489, 0.3351], ["Ge", 0.7467, 0.0017, 0.3346], ["Si", 0.5029, 0.7502, 0.3335], ["Ge", 0.7494, 0.5033, 0.3351], ["Si", 0.1223, 0.125, 0.2933], ["Ge", 0.3778, 0.375, 0.2933], ["Si", 0.1223, 0.625, 0.2933], ["Ge", 0.3778, 0.875, 0.2933], ["Si", 0.6223, 0.125, 0.2933], ["Ge", 0.8778, 0.375, 0.2933], ["Si", 0.6223, 0.625, 0.2933], ["Ge", 0.8778, 0.875, 0.2933], ["Si", 0.0027, 0.0, 0.2514], ["Ge", 0.2472, 0.25, 0.2514], ["Si", 0.0027, 0.5, 0.2514], ["Ge", 0.2472, 0.75, 0.2514], ["Si", 0.5027, 0.0, 0.2514], ["Ge", 0.7472, 0.25, 0.2514], ["Si", 0.5027, 0.5, 0.2514], ["Ge", 0.7472, 0.75, 0.2514], ["Si", 0.1223, 0.375, 0.2095], ["Ge", 0.3778, 0.125, 0.2095], ["Si", 0.1223, 0.875, 0.2095], ["Ge", 0.3778, 0.625, 0.2095], ["Si", 0.6223, 0.375, 0.2095], ["Ge", 0.8778, 0.125, 0.2095], ["Si", 0.6223, 0.875, 0.2095], ["Ge", 0.8778, 0.625, 0.2095], ["Si", 0.0027, 0.25, 0.1676], ["Ge", 0.2472, 0.0, 0.1676], ["Si", 0.0027, 0.75, 0.1676], ["Ge", 0.2472, 0.5, 0.1676], ["Si", 0.5027, 0.25, 0.1676], ["Ge", 0.7472, 0.0, 0.1676], ["Si", 0.5027, 0.75, 0.1676], ["Ge", 0.7472, 0.5, 0.1676], ["Si", 0.1223, 0.125, 0.1257], ["Ge", 0.3778, 0.375, 0.1257], ["Si", 0.1223, 0.625, 0.1257], ["Ge", 0.3778, 0.875, 0.1257], ["Si", 0.6223, 0.125, 0.1257], ["Ge", 0.8778, 0.375, 0.1257], ["Si", 0.6223, 0.625, 0.1257], ["Ge", 0.8778, 0.875, 0.1257], ["Si", 0.0039, 0.9984, 0.0853], ["Ge", 0.2508, 0.247, 0.0837], ["Si", 0.9994, 0.5005, 0.0805], ["Ge", 0.2525, 0.7358, 0.0844], ["Si", 0.5037, 0.0068, 0.0846], ["Ge", 0.7529, 0.2496, 0.0817], ["Si", 0.5127, 0.4898, 0.0831], ["Ge", 0.7505, 0.745, 0.0841], ["Si", 0.1309, 0.3704, 0.0405], ["Ge", 0.3797, 0.1245, 0.04], ["Si", 0.1054, 0.8505, 0.0484], ["Ge", 0.3932, 0.6188, 0.0409], ["Si", 0.6012, 0.3402, 0.0396], ["Ge", 0.896, 0.1274, 0.0398], ["Si", 0.6311, 0.8849, 0.0466], ["Ge", 0.857, 0.6131, 0.0362], ["Si", 0.0172, 0.2519, 0.9949], ["Ge", 0.2454, 0.9654, 0.0138], ["Si", 0.9722, 0.7608, 0.0016], ["Ge", 0.292, 0.4603, 0.0009], ["Si", 0.4276, 0.2162, 0.9767], ["Ge", 0.7813, 0.9794, 0.0023], ["Si", 0.4814, 0.7923, 0.0101], ["Ge", 0.6891, 0.4941, 0.9956], ["O", 0.1961, 0.0439, 0.643], ["O", 0.5235, 0.5447, 0.5551], ["O", 0.5214, 0.7715, 0.5126], ["O", 0.1694, 0.6469, 0.6184], ["Mg", 0.3301, 0.291, 0.6161], ["Si", 0.3213, 0.5036, 0.7187], ["Si", 0.1367, 0.9888, 0.7767], ["O", 0.2976, 0.5623, 0.6751], ["Mg", 0.862, 0.0113, 0.8039], ["O", 0.6315, 0.1155, 0.4283], ["O", 0.9988, 0.5405, 0.5476], ["O", 0.0495, 0.6976, 0.9648], ["O", 0.8278, 0.628, 0.8412], ["O", 0.6862, 0.1508, 0.8845], ["O", 0.2402, 0.248, 0.7539], ["O", 0.3056, 0.2598, 0.4628], ["O", 0.5462, 0.8672, 0.8373], ["O", 0.7873, 0.5737, 0.7077], ["O", 0.5718, 0.2107, 0.7795], ["O", 0.4663, 0.397, 0.8134], ["O", 0.8808, 0.8629, 0.9838], ["O", 0.0995, 0.1436, 0.4286], ["Si", 0.0892, 0.7425, 0.6457], ["Si", 0.5274, 0.6652, 0.9378], ["O", 0.007, 0.0461, 0.7766], ["O", 0.4059, 0.5831, 0.7473], ["Si", 0.7559, 0.3699, 0.6219], ["O", 0.5759, 0.9598, 0.9083], ["O", 0.3939, 0.3785, 0.7105], ["Si", 0.8764, 0.6978, 0.7032], ["O", 0.9904, 0.7158, 0.5032], ["O", 0.9002, 0.3886, 0.6383], ["Si", 0.1938, 0.1042, 0.9401], ["O", 0.7844, 0.7925, 0.6829], ["O", 0.2291, 0.4864, 0.9519], ["O", 0.5949, 0.7121, 0.8968], ["O", 0.5254, 0.7047, 0.692], ["O", 0.7673, 0.3873, 0.5746], ["O", 0.0345, 0.8235, 0.609], ["Si", 0.5876, 0.891, 0.7909], ["O", 0.3012, 0.6337, 0.5465], ["Si", 0.1351, 0.1738, 0.6506], ["O", 0.932, 0.7436, 0.745], ["Si", 0.9214, 0.5421, 0.817], ["O", 0.3373, 0.7616, 0.4594], ["O", 0.2306, 0.415, 0.8107], ["O", 0.78, 0.5929, 0.5222], ["O", 0.4888, 0.9516, 0.4581], ["O", 0.4101, 0.6858, 0.6174], ["O", 0.3276, 0.2315, 0.8486], ["O", 0.5007, 0.989, 0.7681], ["Si", 0.0103, 0.7613, 0.7867], ["O", 0.8447, 0.3197, 0.8981], ["O", 0.371, 0.9443, 0.6765], ["Mg", 0.4109, 0.7781, 0.5627], ["O", 0.5449, 0.172, 0.95], ["O", 0.9753, 0.5133, 0.9181], ["O", 0.1291, 0.8395, 0.7804], ["Mg", 0.6582, 0.6839, 0.4898], ["O", 0.929, 0.8331, 0.8206], ["O", 0.0837, 0.1896, 0.9559], ["O", 0.757, 0.2328, 0.6461], ["O", 0.649, 0.1016, 0.7121], ["O", 0.6556, 0.4581, 0.6384], ["O", 0.3171, 0.1757, 0.9473], ["Si", 0.3196, 0.3962, 0.4778], ["Si", 0.4629, 0.7145, 0.736], ["O", 0.094, 0.2232, 0.8459], ["O", 0.2042, 0.9963, 0.7319], ["Si", 0.7642, 0.256, 0.8644], ["O", 0.6536, 0.4218, 0.7585], ["O", 0.199, 0.0876, 0.543], ["O", 0.3415, 0.7964, 0.7334], ["Si", 0.3062, 0.5938, 0.6281], ["Si", 0.5462, 0.1092, 0.7449], ["O", 0.9624, 0.7408, 0.8939], ["O", 0.39, 0.6432, 0.9236], ["O", 0.421, 0.1399, 0.6289], ["Si", 0.9192, 0.5864, 0.5082], ["O", 0.1926, 0.0732, 0.892], ["Si", 0.3429, 0.3751, 0.8395], ["Si", 0.8788, 0.4155, 0.9339], ["Si", 0.2225, 0.97, 0.5145], ["O", 0.0322, 0.3181, 0.7767], ["O", 0.1928, 0.4665, 0.4727], ["O", 0.1685, 0.6298, 0.8962], ["O", 0.3526, 0.91, 0.5219], ["O", 0.9602, 0.508, 0.469], ["O", 0.6962, 0.7077, 0.617], ["O", 0.5577, 0.7614, 0.7685], ["Mg", 0.6478, 0.6085, 0.6662], ["O", 0.4089, 0.3596, 0.983], ["O", 0.4342, 0.463, 0.4565], ["O", 0.9602, 0.4213, 0.84], ["Si", 0.4299, 0.8448, 0.4837], ["Si", 0.7306, 0.8356, 0.6384], ["O", 0.8651, 0.2011, 0.8299], ["O", 0.8672, 0.498, 0.7745], ["O", 0.1521, 0.2347, 0.605], ["Si", 0.3852, 0.5155, 0.5534], ["Si", 0.985, 0.8603, 0.5058], ["O", 0.1709, 0.8152, 0.6777], ["O", 0.7797, 0.7772, 0.4624], ["Si", 0.945, 0.9256, 0.5896], ["O", 0.0112, 0.2474, 0.5415], ["O", 0.1252, 0.6488, 0.4324], ["Si", 0.283, 0.5521, 0.9127], ["O", 0.721, 0.9372, 0.7873], ["Si", 0.8828, 0.2795, 0.6717], ["O", 0.7468, 0.0485, 0.9546], ["Si", 0.7839, 0.453, 0.7391], ["Si", 0.0409, 0.6435, 0.9197], ["Si", 0.3416, 0.0163, 0.6331], ["O", 0.6171, 0.6104, 0.4369], ["O", 0.8283, 0.9251, 0.6179], ["O", 0.002, 0.1929, 0.6705], ["O", 0.2204, 0.0435, 0.8127], ["O", 0.8425, 0.3391, 0.7141], ["Si", 0.8656, 0.7608, 0.8593], ["O", 0.2395, 0.252, 0.6741], ["Si", 0.0884, 0.1558, 0.5655], ["Mg", 0.4732, 0.8177, 0.6489], ["O", 0.6147, 0.9213, 0.6434], ["Mg", 0.94, 0.3852, 0.5626], ["O", 0.1843, 0.98, 0.9638], ["O", 0.3475, 0.3987, 0.527], ["O", 0.1879, 0.4706, 0.7364], ["O", 0.9837, 0.6725, 0.6705], ["Mg", 0.6851, 0.5582, 0.5729], ["O", 0.6846, 0.3431, 0.8351], ["O", 0.7608, 0.8517, 0.8719], ["O", 0.3642, 0.8686, 0.9991], ["Si", 0.6145, 0.8478, 0.8798], ["O", 0.5465, 0.7808, 0.9664], ["O", 0.4256, 0.1484, 0.7177], ["O", 0.2119, 0.9882, 0.467], ["O", 0.0353, 0.6279, 0.8047], ["Mg", 0.1294, 0.6657, 0.5457], ["O", 0.7584, 0.4812, 0.9467], ["O", 0.5633, 0.5555, 0.9669], ["Si", 0.6359, 0.0828, 0.926], ["Si", 0.5926, 0.3438, 0.7968], ["O", 0.9858, 0.9502, 0.4683], ["O", 0.9247, 0.3457, 0.9736], ["Si", 0.2132, 0.1393, 0.8498], ["O", 0.3744, 0.9133, 0.6022], ["O", 0.9004, 0.8967, 0.544], ["Si", 0.3272, 0.2495, 0.7154], ["Si", 0.2662, 0.8892, 0.7067], ["O", 0.3333, 0.4675, 0.6017], ["O", 0.123, 0.8676, 0.5283], ["Si", 0.1684, 0.3657, 0.7704], ["Mg", 0.6091, 0.0948, 0.6572], ["O", 0.3344, 0.4572, 0.879], ["Si", 0.9871, 0.2867, 0.8227], ["O", 0.0082, 0.0567, 0.5905]]}, "definitions": "The barrier for holes is the channel's valence edge less the insulator's, and that for electrons is the insulator's conduction edge less the channel's. By our own rule, the glass's valence edge passes over one filled level for every 20 anions, which in oxides usually puts it 0.2 to 0.7 eV under the highest, and with nitrogen can put it further. Its conduction edge passes over up to as many empty levels that are spread over fewer than ten atoms.", "run_times": ["r²SCAN and HSE06 on the channel's crystal in our DFT code (8 atoms): 40 s on 16 vCPUs (AMD EPYC).", "melt, quench and vibrations of the glass with PET-MAD, 6 runs (112 atoms): 4,597 to 8,632 s each on 4 vCPUs (AMD EPYC).", "r²SCAN relaxation of the glass in our DFT code, 6 runs (112 atoms): 106 to 1,488 s each on 16 vCPUs (AMD EPYC, Intel Xeon).", "levels of the glass in our DFT code, once with HSE06 and twice with dielectric-dependent PBE0, 6 runs (112 atoms): 199 to 477 s each on 16 vCPUs (AMD EPYC, Intel Xeon).", "melt and quench of the insulator on the channel with PET-MAD, 10 runs (244 atoms): 1,240 to 1,732 s each on 16 vCPUs (AMD EPYC).", "r²SCAN relaxation of the stack in our DFT code, 10 runs (244 atoms): 248 to 652 s each on 16 vCPUs (AMD EPYC, Intel Xeon)."]}